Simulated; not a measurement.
{"formula": "Bi2FeInO6", "space_group": "R3", "property": "electric field gradients and quadrupole couplings", "method": {"name": "r²SCAN+U (U = 2.5 eV on Fe)", "program": "dft", "known_error": "In our tests on 74 crystals, none a known magnet or with a U, 83 quadrupole couplings lay typically 10% from the measured ones, but small ones can be far off, and in four salts with nearly degenerate d orbitals Fe's Mössbauer splittings were mostly 1.6 to 3 times too large."}, "notes": ["The gradients are for atoms at rest. Vzz is the tensor's principal value of largest size. A coupling is the size of eQVzz/h, for the isotope's tabulated quadrupole moment Q (Stone, IAEA, INDC(NDS)-0833, 2021, and for Bi arXiv:2503.19488). A site's number counts its element's sites in the structure's order. The gradients are calculated with harder PAW data than usual, which can change the gradients at elements other than Bi by about a tenth.", "Spin–orbit coupling is left out, which can move the gradients at and beside Bi and In. In our tests it moved some heavy elements' by next to nothing, and Bi's in Bi₂Se₃ by over half.", "The gradients are those of the magnetic state, whose order, uneven filling of the orbitals or slight distortion can give a site a gradient or an asymmetry that the structure's symmetry forbids. Where it makes a site's atoms differ, the largest is given. An NQR line leaves out the hyperfine field of that order, which would split it.", "The remaining notes are on the crystal's structure and ground state.", "In our tests on oxides, the gap in r²SCAN with a U missed measured ones by 0.5 eV on average, and was about as often too wide as too narrow.", "r²SCAN+U can choose the wrong magnetic order, or give one to a crystal that really has none."], "structure": {"cell": {"a": 5.732, "c": 14.276}, "sites": [["Bi", "3a", 0, 0, 0], ["Bi", "3a", 0, 0, 0.4986], ["Fe", "3a", 0, 0, 0.2174], ["In", "3a", 0, 0, 0.7186], ["O", "9b", 0.0976, 0.3484, 0.2776], ["O", "9b", 0.0997, 0.7285, 0.7812]], "relaxed_in": "r²SCAN+U (U = 2.5 eV on Fe)", "starting_structure": "a calculated one from the Alexandria database"}, "values": {"sites": {"Bi1": {"Vzz_1e21_V_per_m2": -38.1, "asymmetry": 0.0, "Vzz_axis": "along c", "isotope": "209Bi", "quadrupole_coupling_size_MHz": 389, "highest_NQR_line_MHz": 64.9}, "Bi2": {"Vzz_1e21_V_per_m2": -27.8, "asymmetry": 0.0, "Vzz_axis": "along c", "isotope": "209Bi", "quadrupole_coupling_size_MHz": 283, "highest_NQR_line_MHz": 47.2}, "Fe": {"Vzz_1e21_V_per_m2": 2.92, "asymmetry": 0.01}, "In": {"Vzz_1e21_V_per_m2": 5.94, "asymmetry": 0.01, "isotope": "115In", "quadrupole_coupling_size_MHz": 111, "highest_NQR_line_MHz": 18.5}, "O1": {"Vzz_1e21_V_per_m2": -3.69, "asymmetry": 0.39, "isotope": "17O", "quadrupole_coupling_size_MHz": 2.28, "highest_NQR_line_MHz": 0.666}, "O2": {"Vzz_1e21_V_per_m2": -4.35, "asymmetry": 0.33, "isotope": "17O", "quadrupole_coupling_size_MHz": 2.69, "highest_NQR_line_MHz": 0.79}}}, "ground_state": {"method": "r²SCAN+U", "program": "dft", "energy_above_hull_meV_per_atom": 38, "magnetic_order": "antiferromagnetic"}, "notes_on_the_results": {"notes": ["By Löwdin's projections, Bi1's p orbital along the axis of Vzz holds 0.62 electrons, and the two across it 0.52 each on average; Bi2's p orbital along the axis of Vzz holds 0.59 electrons, and the two across it 0.53 each on average. These counts move charge from anions to cations, so they compare only between sites with like neighbours, and to about 0.03 electron. In our tests an imbalance of under 0.2 electron followed the gradient poorly."]}, "run_times": {"this_property": ["r²SCAN+U single point with electric field gradients (20 atoms, 162 k-points, spin-polarised, 800 eV cutoff): 2.0 min on 16 vCPUs (AMD EPYC).", "r²SCAN+U single point (20 atoms, 162 k-points, spin-polarised): 93 s on 16 vCPUs (AMD EPYC).", "Together these used 57 vCPU-minutes."]}}